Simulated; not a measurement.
{"series": "A metal's adatom takes a ligand from the terrace and desorbs (the element that it takes: F; the atoms of that element that it already has: 2; its other ligands, which are O atoms: 0; the atoms of that element on the cell's terrace: 9)", "what_changes": "the metal and its face", "about": "These values are gathered from the members' own records, and the series may have further members that aren't given here. A pair of members is compared in the methods that have both. The methods disagree on it if two put it in opposite orders, each by more than any stated margin, and it's otherwise too close to tell if one is within that margin. Signs are counted likewise. A percentage is null where the mean size is within the margin. Agreement between methods doesn't show that they're right.", "quantities": [{"quantity": "the barrier to the ligand's uptake, from the lowest earlier minimum, in eV", "methods_and_checks": [{"for": ["Al on Al(111)", "Al on NiAl(110)", "Al on RuAl(110)", "Au on Au(111)", "Nb on Nb(110)", "Ta on Ta(110)"], "about": "Plane-wave PAW DFT on slabs in the DFT code, with no zero-point terms. A learned potential proposed the structures, r²SCAN+rVV10 converged them, and any other method is a single point on those. This sort of step hasn't been checked against measurements. In a related check of 14 measured bonds of H, O, Cl and I atoms to metals, r²SCAN+rVV10 overbound by a mean 12% (28% in the four with a halogen), where RPBE erred by 5%. RPBE has no dispersion term, so can put a state that dispersion binds, as it does a large adsorbed molecule, far too high. The methods' agreement is therefore also counted without it. Each member's path starts from just one arrangement. So a difference of several tenths of an eV, or as much as a barrier itself, may only reflect the side from which the ligand comes, or a missed path."}, {"for": ["Rh on Rh(111)", "Ti on Ti(0001)"], "about": "Plane-wave PAW DFT on slabs in the DFT code, with no zero-point terms. A learned potential proposed the structures, r²SCAN+rVV10 converged them, and any other method is a single point on those. This sort of step hasn't been checked against measurements. In a related check of 14 measured bonds of H, O, Cl and I atoms to metals, r²SCAN+rVV10 overbound by a mean 12% (28% in the four with a halogen), where RPBE erred by 5%. The methods' agreement is therefore also counted without them. Each member's path starts from just one arrangement. So a difference of several tenths of an eV, or as much as a barrier itself, may only reflect the side from which the ligand comes, or a missed path."}], "members": [{"member": "Al on Al(111)", "note": "The terrace also rebuilds, with Al49 and Al50 moving by over 1.1 Å, and the path's values include that. It counts from a form of the surface 0.47 eV below the prepared one."}, {"member": "Al on NiAl(110)", "note": "Another ligand's bond also changes on the way, so the path isn't that of this uptake alone."}, {"member": "Al on RuAl(110)", "note": "Another ligand's bond also changes on the way, so the path isn't that of this uptake alone."}, {"member": "Au on Au(111)", "note": "Its own record lists a doubt. The barrier counts from before a move of 2.6 Å to the path's start, whose own saddle wasn't located. Its path ends 0.19 eV above the lowest adsorbed product found. DFT also followed a path whose top lies 0.43 eV lower. It was passed over for a side reaction or for its product, so there may be an easier way.", "r²SCAN+rVV10": 0.76, "rev-vdW-DF2": 0.66, "RPBE": 0.5}, {"member": "Nb on Nb(110)", "note": "Its own record lists a doubt. Its path ends 0.18 eV above the lowest adsorbed product found.", "r²SCAN+rVV10": 0.74, "rev-vdW-DF2": 0.67, "RPBE": 0.66}, {"member": "Rh on Rh(111)", "note": "Its own record lists a doubt. The barrier counts from before a move of 1.2 Å to the path's start, whose own saddle wasn't located. Its path ends 0.19 eV above the lowest adsorbed product found. ", "r²SCAN+rVV10": 0.12, "rev-vdW-DF2": 0.1, "RPBE": 0.09}, {"member": "Ta on Ta(110)", "note": "Its own record lists a doubt. Its path ends 0.24 eV above the lowest adsorbed product found.", "r²SCAN+rVV10": 1.08, "rev-vdW-DF2": 0.94, "RPBE": 0.87}, {"member": "Ti on Ti(0001)", "note": "Its own record lists a doubt. The barrier counts from before a move of 2.1 Å to the path's start, whose own saddle wasn't located. ", "r²SCAN+rVV10": 0.94, "rev-vdW-DF2": 0.84, "RPBE": 0.74}], "agreement": {"margin": 0.03, "rev-vdW-DF2 against r²SCAN+rVV10": {"on_each_member's_sign": {"agree": 5, "disagree": 0}, "on_each_pair's_order": {"agree": 9, "disagree": 0, "too_close_to_tell": 1}, "mean_difference": -0.086, "mean_absolute_difference_as_percent_of_the_mean_size": 11.8, "mean_absolute_difference_in_changes_between_members_as_percent_of_their_mean_size": 12.7}, "RPBE against r²SCAN+rVV10": {"on_each_member's_sign": {"agree": 5, "disagree": 0}, "on_each_pair's_order": {"agree": 9, "disagree": 0, "too_close_to_tell": 1}, "mean_difference": -0.156, "mean_absolute_difference_as_percent_of_the_mean_size": 21.4, "mean_absolute_difference_in_changes_between_members_as_percent_of_their_mean_size": 27.8}}}, {"quantity": "the reaction energy of the ligand's uptake, to the lowest adsorbed product found, in eV", "methods_and_checks": [{"for": ["Al on Al(111)", "Al on NiAl(110)", "Al on RuAl(110)", "Au on Au(111)", "Nb on Nb(110)", "Ta on Ta(110)"], "about": "Plane-wave PAW DFT on slabs in the DFT code, with no zero-point terms. A learned potential proposed the structures, r²SCAN+rVV10 converged them, and any other method is a single point on those. This sort of step hasn't been checked against measurements. In a related check of 14 measured bonds of H, O, Cl and I atoms to metals, r²SCAN+rVV10 overbound by a mean 12% (28% in the four with a halogen), where RPBE erred by 5%. RPBE has no dispersion term, so can put a state that dispersion binds, as it does a large adsorbed molecule, far too high. The methods' agreement is therefore also counted without it."}, {"for": ["Rh on Rh(111)", "Ti on Ti(0001)"], "about": "Plane-wave PAW DFT on slabs in the DFT code, with no zero-point terms. A learned potential proposed the structures, r²SCAN+rVV10 converged them, and any other method is a single point on those. This sort of step hasn't been checked against measurements. In a related check of 14 measured bonds of H, O, Cl and I atoms to metals, r²SCAN+rVV10 overbound by a mean 12% (28% in the four with a halogen), where RPBE erred by 5%. The methods' agreement is therefore also counted without them."}], "members": [{"member": "Al on Al(111)", "note": "Its own record lists a doubt. It counts from a form of the surface 0.47 eV below the prepared one.", "r²SCAN+rVV10": -0.86, "rev-vdW-DF2": -0.89, "RPBE": -1.0}, {"member": "Al on NiAl(110)", "note": "Its own record lists a doubt.", "r²SCAN+rVV10": -0.99, "rev-vdW-DF2": -1.02, "RPBE": -1.08}, {"member": "Al on RuAl(110)", "note": "Its own record lists a doubt.", "r²SCAN+rVV10": -0.91, "rev-vdW-DF2": -1.05, "RPBE": -1.34}, {"member": "Au on Au(111)", "note": "Its own record lists a doubt.", "r²SCAN+rVV10": 0.22, "rev-vdW-DF2": 0.07}, {"member": "Nb on Nb(110)", "note": "Its own record lists a doubt.", "r²SCAN+rVV10": 0.49, "rev-vdW-DF2": 0.47, "RPBE": 0.34}, {"member": "Rh on Rh(111)", "note": "Its own record lists a doubt.", "r²SCAN+rVV10": -0.26, "rev-vdW-DF2": -0.39, "RPBE": -0.61}, {"member": "Ta on Ta(110)", "note": "Its own record lists a doubt.", "r²SCAN+rVV10": 0.58, "rev-vdW-DF2": 0.45, "RPBE": 0.13}, {"member": "Ti on Ti(0001)", "note": "Its own record lists a doubt.", "r²SCAN+rVV10": 0.58, "rev-vdW-DF2": 0.45, "RPBE": 0.39}]}, {"quantity": "the desorption energy of the lowest adsorbed product found, in eV", "methods_and_checks": [{"for": ["Al on Al(111)", "Al on NiAl(110)", "Al on RuAl(110)", "Au on Au(111)", "Nb on Nb(110)", "Ta on Ta(110)"], "about": "Plane-wave PAW DFT on slabs in the DFT code, with no zero-point terms. A learned potential proposed the structures, r²SCAN+rVV10 converged them, and any other method is a single point on those. This sort of step hasn't been checked against measurements. In a related check of 14 measured bonds of H, O, Cl and I atoms to metals, r²SCAN+rVV10 overbound by a mean 12% (28% in the four with a halogen), where RPBE erred by 5%. RPBE has no dispersion term, so can put a state that dispersion binds, as it does a large adsorbed molecule, far too high. The methods' agreement is therefore also counted without it."}, {"for": ["Rh on Rh(111)", "Ti on Ti(0001)"], "about": "Plane-wave PAW DFT on slabs in the DFT code, with no zero-point terms. A learned potential proposed the structures, r²SCAN+rVV10 converged them, and any other method is a single point on those. This sort of step hasn't been checked against measurements. In a related check of 14 measured bonds of H, O, Cl and I atoms to metals, r²SCAN+rVV10 overbound by a mean 12% (28% in the four with a halogen), where RPBE erred by 5%. The methods' agreement is therefore also counted without them."}], "members": [{"member": "Al on Al(111)", "note": "Its own record lists a doubt.", "r²SCAN+rVV10": 1.56, "rev-vdW-DF2": 1.42, "RPBE": 0.79}, {"member": "Al on NiAl(110)", "note": "Its own record lists a doubt.", "r²SCAN+rVV10": 2.27, "rev-vdW-DF2": 1.63, "RPBE": 0.67}, {"member": "Al on RuAl(110)", "note": "Its own record lists a doubt.", "r²SCAN+rVV10": 2.11, "rev-vdW-DF2": 1.89, "RPBE": 1.14}, {"member": "Au on Au(111)", "note": "Its own record lists a doubt.", "r²SCAN+rVV10": 2.19, "rev-vdW-DF2": 1.71, "RPBE": 0.48}, {"member": "Nb on Nb(110)", "note": "Its own record lists a doubt.", "r²SCAN+rVV10": 3.4, "rev-vdW-DF2": 3.11, "RPBE": 1.83}, {"member": "Rh on Rh(111)", "note": "Its own record lists a doubt.", "r²SCAN+rVV10": 2.76, "rev-vdW-DF2": 2.53, "RPBE": 1.05}, {"member": "Ta on Ta(110)", "note": "Its own record lists a doubt.", "r²SCAN+rVV10": 3.62, "rev-vdW-DF2": 3.09, "RPBE": 2.13}, {"member": "Ti on Ti(0001)", "note": "Its own record lists a doubt.", "r²SCAN+rVV10": 3.76, "rev-vdW-DF2": 3.29, "RPBE": 1.93}], "agreement": {"margin": 0.03, "all methods but RPBE": {"on_each_member's_sign": {"agree": 8, "disagree": 0}, "on_each_pair's_order": {"agree": 24, "disagree": 3, "too_close_to_tell": 1}}, "all methods": {"on_each_member's_sign": {"agree": 8, "disagree": 0}, "on_each_pair's_order": {"agree": 20, "disagree": 7, "too_close_to_tell": 1}}, "rev-vdW-DF2 against r²SCAN+rVV10": {"on_each_member's_sign": {"agree": 8, "disagree": 0}, "on_each_pair's_order": {"agree": 24, "disagree": 3, "too_close_to_tell": 1}, "mean_difference": -0.375, "mean_absolute_difference_as_percent_of_the_mean_size": 13.8, "mean_absolute_difference_in_changes_between_members_as_percent_of_their_mean_size": 22.1}, "RPBE against r²SCAN+rVV10": {"on_each_member's_sign": {"agree": 8, "disagree": 0}, "on_each_pair's_order": {"agree": 22, "disagree": 6}, "mean_difference": -1.46, "mean_absolute_difference_as_percent_of_the_mean_size": 53.8, "mean_absolute_difference_in_changes_between_members_as_percent_of_their_mean_size": 43.6}}}, {"quantity": "the reaction energy, to the product in the gas, in eV", "methods_and_checks": [{"for": ["Al on Al(111)", "Al on NiAl(110)", "Al on RuAl(110)", "Au on Au(111)", "Nb on Nb(110)", "Ta on Ta(110)"], "about": "Plane-wave PAW DFT on slabs in the DFT code, with no zero-point terms. A learned potential proposed the structures, r²SCAN+rVV10 converged them, and any other method is a single point on those. This sort of step hasn't been checked against measurements. In a related check of 14 measured bonds of H, O, Cl and I atoms to metals, r²SCAN+rVV10 overbound by a mean 12% (28% in the four with a halogen), where RPBE erred by 5%. RPBE has no dispersion term, so can put a state that dispersion binds, as it does a large adsorbed molecule, far too high. The methods' agreement is therefore also counted without it."}, {"for": ["Rh on Rh(111)", "Ti on Ti(0001)"], "about": "Plane-wave PAW DFT on slabs in the DFT code, with no zero-point terms. A learned potential proposed the structures, r²SCAN+rVV10 converged them, and any other method is a single point on those. This sort of step hasn't been checked against measurements. In a related check of 14 measured bonds of H, O, Cl and I atoms to metals, r²SCAN+rVV10 overbound by a mean 12% (28% in the four with a halogen), where RPBE erred by 5%. The methods' agreement is therefore also counted without them."}], "members": [{"member": "Al on Al(111)", "note": "Its own record lists a doubt. It counts from a form of the surface 0.47 eV below the prepared one.", "r²SCAN+rVV10": 0.7, "rev-vdW-DF2": 0.53, "RPBE": -0.21}, {"member": "Al on NiAl(110)", "note": "Its own record lists a doubt.", "r²SCAN+rVV10": 1.28, "rev-vdW-DF2": 0.6, "RPBE": -0.41}, {"member": "Al on RuAl(110)", "note": "Its own record lists a doubt.", "r²SCAN+rVV10": 1.2, "rev-vdW-DF2": 0.84, "RPBE": -0.2}, {"member": "Au on Au(111)", "note": "Its own record lists a doubt.", "r²SCAN+rVV10": 2.42, "rev-vdW-DF2": 1.78, "RPBE": 0.2}, {"member": "Nb on Nb(110)", "note": "Its own record lists a doubt.", "r²SCAN+rVV10": 3.89, "rev-vdW-DF2": 3.57, "RPBE": 2.18}, {"member": "Rh on Rh(111)", "note": "Its own record lists a doubt.", "r²SCAN+rVV10": 2.5, "rev-vdW-DF2": 2.14, "RPBE": 0.45}, {"member": "Ta on Ta(110)", "note": "Its own record lists a doubt.", "r²SCAN+rVV10": 4.19, "rev-vdW-DF2": 3.54, "RPBE": 2.26}, {"member": "Ti on Ti(0001)", "note": "Its own record lists a doubt.", "r²SCAN+rVV10": 4.33, "rev-vdW-DF2": 3.75, "RPBE": 2.32}], "agreement": {"margin": 0.03, "all methods but RPBE": {"on_each_member's_sign": {"agree": 8, "disagree": 0}, "on_each_pair's_order": {"agree": 26, "disagree": 1, "too_close_to_tell": 1}}, "all methods": {"on_each_member's_sign": {"agree": 5, "disagree": 3}, "on_each_pair's_order": {"agree": 24, "disagree": 2, "too_close_to_tell": 2}}, "rev-vdW-DF2 against r²SCAN+rVV10": {"on_each_member's_sign": {"agree": 8, "disagree": 0}, "on_each_pair's_order": {"agree": 26, "disagree": 1, "too_close_to_tell": 1}, "mean_difference": -0.47, "mean_absolute_difference_as_percent_of_the_mean_size": 18.3, "mean_absolute_difference_in_changes_between_members_as_percent_of_their_mean_size": 13.0}, "RPBE against r²SCAN+rVV10": {"on_each_member's_sign": {"agree": 5, "disagree": 3}, "on_each_pair's_order": {"agree": 25, "disagree": 2, "too_close_to_tell": 1}, "mean_difference": -1.74, "mean_absolute_difference_as_percent_of_the_mean_size": 67.9, "mean_absolute_difference_in_changes_between_members_as_percent_of_their_mean_size": 28.2}}}]}